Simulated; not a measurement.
{"film": "amorphous CaMgSi₂O₆", "guest": "Rb", "charge": "+1", "method": "Plane-wave PAW DFT in our DFT code, at Γ, in fixed periodic cells with one added atom of the guest. Many starts were proposed by a learned potential, and r²SCAN found every structure here, with a cutoff of 330 eV, coarse grids and a held total spin. Energies are single points at those structures, with a free spin and the program's search for lower electronic states, in r²SCAN, r²SCAN+rVV10 and PBEsol at 570 eV, and in HSE06 and DD-PBE0 at 510 eV. (The cutoffs are smooth, and the program's warnings quote their upper ends, 10% higher.) Another method may prefer another site, spin or path than r²SCAN's. DD-PBE0 is PBE0 with 1/ε∞ of exact exchange, here 0.38. A full shell with a wide gap was tested for a magnetic state only in r²SCAN. There is no spin–orbit coupling, and no thermal or zero-point term. A cell's highest filled and lowest empty Kohn–Sham levels are given where they lie at the guest, shifted for its images, which can put them outside the gap.", "cells": "The film is modelled by 6 periodic cells, with no surface, which were chosen from 8 for a low energy, a wide gap and few dangling bonds. First the learned potential PET-MAD-S 1.6 quenched them from the melt at a median rate of about 70 K/ps, with springs to keep hot anions from pairing. r²SCAN, in an earlier build of our DFT code, then aged each by keeping whichever of over 100 local disturbances lowered it, and r²SCAN+rVV10 relaxed it to zero stress. This record uses 2 of them.", "check_against_measurements": "This film and charge haven't been checked. In the method's main check, which it missed, singly charged ions' barriers in SiO₂ and As₂Se₃ were about a quarter too low. Six looser comparisons were from 56% too low to 31% too high, and four disputed or doubtful measurements were missed by factors of 2 to 9.", "known_errors": "Cells' barriers scatter by a median 21% of their mean. A missed chain leaves a barrier too high, and a missed site too low. Searched twice as hard from another seed, 11 barriers under 2.8 eV moved by a mean of 7% (37% at worst). Higher ones are usually too high: 11 moved by a mean of 12% (39% at worst), mostly downwards. The RPA, at r²SCAN's structures, differed from 113 full shells' barriers by a mean of 4%, and VASP's r²SCAN from 14 barriers by 1%. In cells four times as large, 9 barriers at charge +1 moved by a mean of 1.4%, and 3 other saddles weren't found again. Real films have rarer and deeper traps, and other defects, than a few small cells do.", "film_alone": {"atoms_in_a_cell": {"Ca": 11, "Mg": 11, "O": 66, "Si": 22}, "density_g_per_cm3": 2.88, "r²SCAN_permittivity_at_Γ_as_a_median_of_three_cells": {"static": 7.91, "optical": 2.63}, "gap_at_Γ_eV": {"r²SCAN": 4.8, "r²SCAN+rVV10": 4.7, "PBEsol": 4.13, "HSE06": 5.9, "DD-PBE0": 7.95}}, "definitions": "A cell's barrier is the highest top on the lowest chain of hops found that takes the guest from its lowest site to a site at least 10 Å away, and counts from the lowest site. The search, in r²SCAN, pulled the guest from the low sites in many directions, ran elastic bands between some of them, converged the saddles that mattered, and relaxed to both sides of each. The other methods were run only at the first site and r²SCAN's one or two highest tops, so they can miss their own highest. It's that atom's own barrier, with no field and no other defect. The charge is the whole cell's, and the barrier has no correction for its images. The film's strain energy is that of its atoms as they stand, with the guest taken away, over the untouched film. Its lasting change compares the last site with the first, each emptied and relaxed. Two of the film's atoms count as bonded up to 0.33 Å over their covalent radii's sum, unless both are Si, Ge, B or P and they share two or more N, O or C neighbours. A bond is listed as broken or made only if their distance also changes by over 0.5 Å, and a metal's contacts with metals, Si or Ge aren't listed.", "this_charge's_mean_energy_over_the_stablest_at_mid-gap_eV": {"r²SCAN": 0.0, "HSE06": 0.0}, "mean_barrier_eV": {"r²SCAN": 3.0, "r²SCAN+rVV10": 3.0, "PBEsol": 2.73, "HSE06": 2.89, "DD-PBE0": 2.85}, "methods_spread_percent_of_r²SCAN's": 9, "methods_agree_on_the_cells'_order": true, "rates": {"about": "log₁₀ of the rate a second of such a move, from each method's mean barrier, with an assumed prefactor of 10¹³ a second, no field, and the film and the charge unchanged. An error of 0.2 eV is 1.5 powers of ten at 400 °C.", "100 °C": {"r²SCAN": -27.5, "r²SCAN+rVV10": -27.5, "PBEsol": -23.9, "HSE06": -26.0, "DD-PBE0": -25.5, "r²SCAN's_slowest_and_fastest_cells": [-30.0, -24.9]}, "400 °C": {"r²SCAN": -9.5, "r²SCAN+rVV10": -9.5, "PBEsol": -7.4, "HSE06": -8.6, "DD-PBE0": -8.3, "r²SCAN's_slowest_and_fastest_cells": [-10.8, -8.0]}}, "by_cell": {"cell 1": {"search": "11 paths that a learned potential proposed, 196 pulls and 4 bands met 82 sites and 46 converged saddles, in 10,102 force calls, of which the last 4,707 gained little or nothing.", "barrier_eV": {"r²SCAN": 3.18, "r²SCAN+rVV10": 3.19, "PBEsol": 3.0, "HSE06": 3.07, "DD-PBE0": 3.04}, "r²SCAN": {"lowest_site": {"film's_bonds_changed": {"broken": {"Ca–O": 5, "Mg–O": 2}, "made": {"Ca–O": 5, "Mg–O": 1}}, "neighbours_Å": "O 2.69, O 2.73, O 2.75, O 2.80, O 2.81, O 2.99, O 3.09, O 3.17, Ca 3.27", "guest's_Bader_charge_e": 0.85, "cell's_moment_μB": 0, "film's_strain_energy_eV": 0.86, "atoms_within_3.6_Å_of_the_guest_xyz": "O -0.09 0.75 -2.58; O -2.41 1.24 -0.28; O 0.06 0.71 2.65; O 1.91 -1.81 -0.96; O 0.71 -2.28 1.49; O 1.11 2.62 -0.92; O -1.44 -2.72 -0.27; O 3.16 0.11 0.25; Ca -2.06 1.52 2.04; Si 0.58 2.20 -2.37; Si 1.84 -2.77 0.42; Mg 0.65 -1.17 3.09; Si 3.27 -0.82 -1.08"}, "highest_top": {"distance_from_the_lowest_site_Å": 6.8, "film's_bonds_changed_since_then": {"broken": {"Ca–O": 2, "Mg–O": 1}, "made": {"Ca–O": 1, "Mg–O": 1}}, "neighbours_Å": "O 2.54, O 2.57, O 2.59, O 2.60, O 2.69, O 2.71, O 2.90, Ca 3.14, O 3.14, O 3.43", "guest's_Bader_charge_e": 0.79, "cell's_moment_μB": 0, "film's_strain_energy_eV": 2.13, "atoms_within_3.6_Å_of_the_guest_xyz": "O -1.36 -2.08 0.54; O 0.54 2.34 0.93; O 2.00 -0.91 -1.37; O -2.01 1.56 0.51; O 1.02 -0.77 2.37; O -2.18 -0.49 -1.53; O -0.42 1.22 -2.60; Si -0.95 2.79 0.57; Mg -0.74 -1.86 2.37; Si -1.24 -0.20 -2.86; Mg 1.18 1.42 2.53; Ca 2.75 1.32 -0.70; O -0.21 -1.44 -2.78; Si -2.43 -1.90 -0.61; Ca 2.69 -1.78 0.58; Si 1.27 -1.91 -2.35; O 2.97 0.83 1.50"}, "hops": [{"top_eV": 2.02, "neighbours_at_the_top_Å": "O 2.50, O 2.55, O 2.62, Ca 2.78, O 2.79, O 2.89, O 3.26", "next_site_eV": 0.44, "neighbours_there_Å": "O 2.55, O 2.67, O 2.77, O 2.83, O 2.92, O 2.94, O 2.94, Si 2.95, O 3.00, Ca 3.28", "guest_moves_Å": 3.8, "film's_largest_move_Å": 3.3, "lesser_sites_passed": 3}, {"top_eV": 1.9, "neighbours_at_the_top_Å": "O 2.57, O 2.59, O 2.63, O 2.78, Ca 3.01, O 3.04, O 3.04, O 3.04, O 3.11, O 3.14, O 3.15", "next_site_eV": 1.17, "neighbours_there_Å": "O 2.61, O 2.63, O 2.66, O 2.74, O 2.80, O 2.90, O 3.25", "guest_moves_Å": 4.5, "film's_largest_move_Å": 2.9, "lesser_sites_passed": 5}, {"top_eV": 1.8, "neighbours_at_the_top_Å": "O 2.58, O 2.62, O 2.68, O 2.73, O 2.84, O 2.85, O 2.90, Ca 3.07, O 3.30", "next_site_eV": 0.13, "neighbours_there_Å": "O 2.61, O 2.63, O 2.68, O 2.84, O 2.97, O 2.98, O 2.98, O 3.16", "guest_moves_Å": 1.5, "film's_largest_move_Å": 3.1}, {"top_eV": 3.18, "neighbours_at_the_top_Å": "O 2.54, O 2.57, O 2.59, O 2.60, O 2.69, O 2.71, O 2.90, Ca 3.14, O 3.14, O 3.43", "next_site_eV": 2.73, "neighbours_there_Å": "O 2.56, O 2.62, O 2.69, O 2.77, O 2.78, O 2.85, O 3.02, Ca 3.27", "guest_moves_Å": 0.4, "film's_largest_move_Å": 4.8, "lesser_sites_passed": 2}, {"top_eV": 2.95, "neighbours_at_the_top_Å": "O 2.47, O 2.56, O 2.60, O 2.63, O 2.91, O 3.01, O 3.27", "next_site_eV": 0.0, "neighbours_there_Å": "O 2.69, O 2.73, O 2.75, O 2.80, O 2.81, O 2.99, O 3.09, O 3.17, Ca 3.27", "guest_moves_Å": 3.8, "film's_largest_move_Å": 2.8}], "film's_bonds_changed_at_the_end": "none", "lasting_change_in_the_film_eV": 0.0}}, "cell 2": {"search": "3 paths that a learned potential proposed, 269 pulls (9 of them drawing together atoms of the film that had lost a bond) and 8 bands met 80 sites and 23 converged saddles, in 10,632 force calls, of which the last 7,279 gained little or nothing.", "barrier_eV": {"r²SCAN": 2.81, "r²SCAN+rVV10": 2.81, "PBEsol": 2.46, "HSE06": 2.72, "DD-PBE0": 2.67}, "r²SCAN": {"lowest_site": {"film's_bonds_changed": {"broken": {"Ca–O": 5, "Mg–O": 3, "Si–O": 1}, "made": {"Ca–O": 4, "Mg–O": 2, "Si–O": 1}}, "neighbours_Å": "O 2.66, O 2.71, O 2.72, O 2.79, O 2.82, O 2.84, O 2.87, Mg 2.91, O 2.91, Mg 3.02", "guest's_Bader_charge_e": 0.83, "cell's_moment_μB": 0, "film's_strain_energy_eV": 0.96, "atoms_within_3.6_Å_of_the_guest_xyz": "O -0.89 2.41 0.71; O -1.71 -2.08 0.31; O -1.94 -0.10 1.90; O -1.36 0.29 -2.41; O 2.01 -0.38 -1.94; O 0.56 2.30 -1.56; O 0.26 -1.49 2.44; Mg 0.53 0.61 -2.80; O 2.45 -1.31 0.88; Mg 1.95 -2.10 -0.93; Si 0.21 3.14 -0.21; Si -0.85 -0.45 3.08; Si -2.83 -1.29 1.17; O 0.61 -3.36 -0.20; Si 1.93 -1.59 2.37"}, "highest_top": {"distance_from_the_lowest_site_Å": 7.9, "film's_bonds_changed_since_then": {"broken": {"Ca–O": 6, "Mg–O": 2, "Si–O": 1}, "made": {"Ca–O": 8, "Mg–O": 4, "Si–O": 1}}, "neighbours_Å": "O 2.43, O 2.48, O 2.55, O 2.72, Ca 2.91, O 2.96, O 3.12", "guest's_Bader_charge_e": 0.83, "cell's_moment_μB": 0, "film's_strain_energy_eV": 2.93, "atoms_within_3.6_Å_of_the_guest_xyz": "O 2.23 0.92 0.29; O -2.38 0.39 -0.57; O 1.26 -1.95 1.05; O -0.72 -2.55 -0.63; Ca -1.43 -0.84 -2.40; O 0.60 2.47 1.52; Mg 1.98 0.89 2.21; O -1.86 1.50 2.01; Si -2.93 0.83 0.89; Si 0.42 -3.16 0.29; Ca 1.46 2.90 -0.59; Si -0.52 2.22 2.64"}, "hops": [{"top_eV": 1.73, "neighbours_at_the_top_Å": "O 2.62, O 2.76, O 2.76, O 2.79, O 2.87, O 2.90, O 2.98, O 3.44", "next_site_eV": 0.79, "neighbours_there_Å": "O 2.70, O 2.74, O 2.77, O 2.79, O 2.87, O 2.94, O 2.95, O 3.03, Ca 3.24, O 3.43", "guest_moves_Å": 3.8, "film's_largest_move_Å": 2.7, "lesser_sites_passed": 2}, {"top_eV": 1.8, "neighbours_at_the_top_Å": "O 2.57, O 2.63, O 2.72, O 2.75, O 2.76, O 2.86, Ca 2.86, O 2.95, O 3.35, O 3.37", "next_site_eV": 0.37, "neighbours_there_Å": "O 2.51, O 2.60, O 2.69, O 2.77, O 2.79, O 2.85, Ca 2.86, O 2.94", "guest_moves_Å": 0.6, "film's_largest_move_Å": 2.6}, {"top_eV": 2.51, "neighbours_at_the_top_Å": "O 2.62, O 2.63, O 2.64, O 2.71, O 2.80, Ca 3.00, Mg 3.06, O 3.08, O 3.14, O 3.25", "next_site_eV": 1.62, "neighbours_there_Å": "O 2.81, O 2.93, O 3.03, O 3.14, O 3.22, O 3.28, O 3.30, O 3.30, O 3.31", "guest_moves_Å": 3.8, "film's_largest_move_Å": 2.8}, {"top_eV": 2.49, "neighbours_at_the_top_Å": "O 2.46, O 2.65, O 2.85, O 2.85, O 2.95, O 3.00, O 3.08, O 3.15, O 3.20", "next_site_eV": 0.52, "neighbours_there_Å": "O 2.65, O 2.66, O 2.73, O 2.74, O 2.79, Mg 2.88, O 3.00, O 3.05, O 3.09, O 3.14, O 3.25", "guest_moves_Å": 1.3, "film's_largest_move_Å": 3.0}, {"top_eV": 2.81, "neighbours_at_the_top_Å": "O 2.43, O 2.48, O 2.55, O 2.72, Ca 2.91, O 2.96, O 3.12", "next_site_eV": 0.24, "neighbours_there_Å": "O 2.55, O 2.67, O 2.68, O 2.71, O 3.00, O 3.04, O 3.06, O 3.08, Mg 3.09", "guest_moves_Å": 5.0, "film's_largest_move_Å": 1.0}], "film's_bonds_changed_at_the_end": {"broken": {"Ca–O": 5, "Mg–O": 2, "Si–O": 1}, "made": {"Ca–O": 9, "Mg–O": 2, "Si–O": 1}}, "lasting_change_in_the_film_eV": -0.33}}}, "doubts": ["Some of these results are doubtful; see the notes after them."], "notes_on_the_results": {"doubts": ["In the single step over the highest top in cell 1, one of the film's atoms moves 3.2 Å, and the guest only 0.2 Å. That may be what frees the guest, or a lower chain may avoid it."]}, "run_times": ["further relaxations at one charge, in r²SCAN at the searches' cutoff, in our DFT code, 2 runs (111 atoms): 71 to 75 s each on one H100.", "a stretch of the search for hops, in r²SCAN at the searches' cutoff, in our DFT code, 4 runs (111 atoms): 285 to 782 s each on one H100.", "searches for saddles and their ends with a learned potential, and not DFT, 4 runs (111 atoms): 240 to 565 s each on one shared H100.", "saddles from proposed paths, in r²SCAN at the searches' cutoff, in our DFT code, 2 runs (111 atoms): 61 to 216 s each on one H100.", "single points in r²SCAN, with the search for lower states, in our DFT code, 8 runs (110 to 111 atoms): 67 to 395 s each on 8 vCPUs (AMD EPYC 9755).", "single points in r²SCAN, then r²SCAN+rVV10, then PBEsol, with the search for lower states, in our DFT code, 4 runs (111 atoms): 88 to 147 s each on 8 vCPUs (AMD EPYC 9755).", "single points in HSE06, then DD-PBE0, with the search for lower states, in our DFT code, 4 runs (111 atoms): 15 to 17 s each on one H100.", "relaxations of the film with the guest taken out, in r²SCAN at the searches' cutoff, in our DFT code, 2 runs (110 atoms): 224 to 238 s each on 4 vCPUs (AMD EPYC 9755)."]}